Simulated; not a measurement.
{"formula": "ScTi2SnN", "space_group": "P4/mmm", "property": "plasma frequency and Fermi velocity", "method": {"name": "r²SCAN", "program": "The DFT code and BoltzTraP2 26.3.1", "known_error": "In our tests on 28 metals, its plasma frequencies missed the measured ones by 13% in the median and were mostly too high, most of all in the magnets Fe and FeSn, at 1.7 and 2.6 times the measured."}, "notes": ["BoltzTraP2 interpolated the bands from 3975 irreducible k-points. The sums over the Fermi surface are at 300 K, without spin–orbit coupling. The plasma frequency is Drude's, unscreened. All electrons are taken to have one mean free path λ, which isn't calculated. Correlations that make electrons heavier are left out.", "These are the figures of the magnetic order that is given, and can change much with that order.", "The remaining notes are on the crystal's structure and ground state.", "r²SCAN can give a metal moments that are too large, or that the real one lacks, and can choose the wrong order."], "values": {"plasma_frequency_eV": 2.23, "rms_fermi_velocity_1e5_m_per_s": 1.94, "resistivity_times_mean_free_path_1e-16_ohm_m2": 21.0, "lowest_plasma_frequency_eV": 2.13, "highest_plasma_frequency_eV": 2.28, "resistivity_times_mean_free_path_along_best_axis_1e-16_ohm_m2": 19.8, "resistivity_times_mean_free_path_along_worst_axis_1e-16_ohm_m2": 23.9}, "structure": {"cell": {"a": 4.171, "c": 4.521}, "sites": [["Sc", "1a", 0, 0, 0], ["Ti", "2e", 0, 0.5, 0.5], ["Sn", "1c", 0.5, 0.5, 0], ["N", "1b", 0, 0, 0.5]], "relaxed_in": "r²SCAN", "starting_structure": "a calculated one from the Alexandria database"}, "ground_state": {"method": "r²SCAN", "program": "dft", "energy_above_hull_meV_per_atom": 103, "magnetic_order": "antiferromagnetic"}, "notes_on_the_results": {"notes": ["The plasma frequency is 2.28 eV in the ab plane and 2.13 along c, with a root mean square of 2.23. On their own k-mesh, these sums have 0.80 states per eV and atom at the Fermi level.", "The resistivity times λ is 19.8 × 10⁻¹⁶ Ω m² in the ab plane and 23.9 along c, with a harmonic mean of 21.0."]}, "run_times": {"this_property": ["r²SCAN single point with band energies, 14 runs (10 atoms, 576 k-points, spin-polarised): from 17 s (bands at 225 k-points) to 78 s (bands at 795 k-points) on 16 vCPUs, summing to 9.8 min.", "BoltzTraP2, band interpolation and Boltzmann transport, 4 runs (10 atoms): from 6 s (16 bands, 96 irreducible k-points) to 20 s (18 bands, 1,496 irreducible k-points) on 4 vCPUs (AMD EPYC), summing to 42 s.", "BoltzTraP2, band interpolation and Boltzmann transport (10 atoms, 18 bands, 3,975 irreducible k-points): 58 s on 32 vCPUs (Intel Xeon).", "Together these used 3.2 vCPU-hours."]}}